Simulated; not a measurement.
{"formula": "Mn3FeSi4", "space_group": "R3", "property": "electric field gradients and quadrupole couplings", "method": {"name": "r²SCAN", "program": "dft", "known_error": "In our tests on 74 crystals, none a known magnet or with a U, 83 quadrupole couplings lay typically 10% from the measured ones, but small ones can be far off, and in four salts with nearly degenerate d orbitals Fe's Mössbauer splittings were mostly 1.6 to 3 times too large."}, "notes": ["The gradients are for atoms at rest. Vzz is the tensor's principal value of largest size. A coupling is the size of eQVzz/h, for the isotope's tabulated quadrupole moment Q (Stone, IAEA, INDC(NDS)-0833, 2021). A site's number counts its element's sites in the structure's order.", "The gradients are those of the magnetic state, whose order, uneven filling of the orbitals or slight distortion can give a site a gradient or an asymmetry that the structure's symmetry forbids. Where it makes a site's atoms differ, the largest is given. An NQR line leaves out the hyperfine field of that order, which would split it.", "The remaining notes are on the crystal's structure and ground state.", "r²SCAN puts the magnetic metals Cr, Fe and Co too low in energy beside many of their compounds, so one that has been made can seem unstable, most of all where that element is among its competing phases.", "r²SCAN can give a metal moments that are too large, or that the real one lacks, and can choose the wrong order."], "caution": "Some of these results are doubtful; see the notes after them.", "structure": {"cell": {"a": 6.421, "c": 7.794}, "sites": [["Mn", "9b", 0.0199, 0.7624, 0], ["Fe", "3a", 0, 0, 0.5158], ["Si", "3a", 0, 0, 0.2274], ["Si", "9b", 0.106, 0.3984, 0.4295]], "relaxed_in": "r²SCAN", "starting_structure": "a calculated one from the Open Quantum Materials Database"}, "values": {"sites": {"Mn": {"Vzz_1e21_V_per_m2": -1.34, "asymmetry": 0.31, "Vzz_axis": "at 44° to its shortest bond (to Si)", "isotope": "55Mn", "quadrupole_coupling_size_MHz": 10.7, "highest_NQR_line_MHz": 3.15}, "Fe": {"Vzz_1e21_V_per_m2": -1.9, "asymmetry": 0.0}, "Si1": {"Vzz_1e21_V_per_m2": -3.19, "asymmetry": 0.0}, "Si2": {"Vzz_1e21_V_per_m2": -3.29, "asymmetry": 0.32}}}, "ground_state": {"method": "r²SCAN", "program": "dft", "energy_above_hull_meV_per_atom": 21, "magnetic_order": "ferromagnetic"}, "notes_on_the_results": {"notes": ["By Löwdin's projections, Mn's d orbitals hold 6.04 electrons, and dxy + dx²−y² − (dxz + dyz)/2 − dz² is −0.07, with z along the axis of Vzz. These counts move charge from anions to cations, so they compare only between sites with like neighbours, and to about 0.03 electron. A positive imbalance makes Vzz more positive, but uneven p orbitals, which aren't counted, often outweigh it.", "At Fe, Si1 and Si2, a coarser mesh of k-points may change the gradient by up to a quarter, or by 0.04 × 10²¹ V/m² where it is small."]}, "run_times": {"this_property": ["r²SCAN single point with electric field gradients, 2 runs (8 atoms, spin-polarised): 64 s (2,000 k-points) and 1.9 min (4,394 k-points) on 16 vCPUs (AMD EPYC).", "r²SCAN single point (8 atoms, 1,024 k-points, spin-polarised): 51 s on 16 vCPUs (AMD EPYC).", "Together these used 61 vCPU-minutes."]}}